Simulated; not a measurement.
{"formula": "TmMnGe", "space_group": "P-62m", "property": "electric field gradients and quadrupole couplings", "method": {"name": "r²SCAN", "program": "our DFT code", "known_error": "In our tests on 74 crystals, none a known magnet or with a U, 83 quadrupole couplings lay typically 10% from the measured ones, but small ones can be far off, and in four salts with nearly degenerate d orbitals Fe's Mössbauer splittings were mostly 1.6 to 3 times too large."}, "notes": ["The gradients are for atoms at rest. Vzz is the tensor's principal value of largest size. A coupling is the size of eQVzz/h, for the isotope's tabulated quadrupole moment Q (Stone, IAEA, INDC(NDS)-0833, 2021). A site's number counts its element's sites in the structure's order.", "In our tests on five metals of lanthanides with 4f in the core, each relaxed in both codes, our DFT code's and VASP's gradients at atoms other than the lanthanide and Pt differed by up to a quarter, and small ones and their asymmetries by more.", "Any hyperfine field from the 4f moments of Tm is left out.", "The remaining notes are on the crystal's structure and ground state.", "A real form can lie above another if it is made at high pressure or temperature. DFT can also misrank two forms, as r²SCAN puts rutile above anatase, and hcp Co above bcc.", "Tm is calculated as trivalent, with its 4f electrons held in the core, so their moment and levels are left out. Its PAW file is pslibrary's, regenerated with an added f projector that was set by agreement with VASP.", "r²SCAN can give a metal moments that are too large, or that the real one lacks, and can choose the wrong order.", "r²SCAN's large moments on Mn made several metals' volumes over 5% too large in our tests."], "caution": "Some of these results are doubtful; see the notes after them.", "values": {"sites": {"Tm": {"Vzz_1e21_V_per_m2": null}, "Mn": {"Vzz_1e21_V_per_m2": -2.51, "asymmetry": 0.07, "Vzz_axis": "at right angles to c", "isotope": "55Mn", "quadrupole_coupling_size_MHz": 20.1, "highest_NQR_line_MHz": 6.01}, "Ge1": {"Vzz_1e21_V_per_m2": -2.0, "asymmetry": 0.5, "isotope": "73Ge", "quadrupole_coupling_size_MHz": 9.47, "highest_NQR_line_MHz": 1.55}, "Ge2": {"Vzz_1e21_V_per_m2": -5.61, "asymmetry": 0.33, "isotope": "73Ge", "quadrupole_coupling_size_MHz": 26.6, "highest_NQR_line_MHz": 4.4}}}, "structure": {"cell": {"a": 6.958, "c": 4.096}, "sites": [["Tm", "3f", 0.416, 0, 0], ["Mn", "3g", 0.7626, 0, 0.5], ["Ge", "1a", 0, 0, 0], ["Ge", "2d", "1/3", "2/3", 0.5]], "relaxed_in": "r²SCAN", "starting_structure": "a measured one from the Crystallography Open Database"}, "ground_state": {"method": "r²SCAN", "program": "our DFT code", "energy_above_hull_meV_per_atom": 13, "magnetic_order_without_4f_moments": "antiferromagnetic"}, "notes_on_the_results": {"notes": ["In 10²¹ V/m², Vzz comes out as +6.66 (asymmetry 0.28) at Tm. That isn't given as a value, since the 4f electrons are frozen as a round shell, which leaves out their own gradient.", "Among the atoms of Mn, Vzz lies along 3 different directions.", "By Löwdin's projections, Mn's d orbitals hold 5.57 electrons, and dxy + dx²−y² − (dxz + dyz)/2 − dz² is −0.10, with z along the axis of Vzz. These counts move charge from anions to cations, so they compare only between sites with like neighbours, and to about 0.03 electron. A positive imbalance makes Vzz more positive, but uneven p orbitals, which aren't counted, often outweigh it.", "At Ge1 and Ge2, a coarser mesh of k-points may change the gradient by up to a quarter, or by 0.04 × 10²¹ V/m² where it is small.", "The gradients are those of the magnetic state, whose order, uneven filling of the orbitals or slight distortion can give a site a gradient or an asymmetry that the structure's symmetry forbids. Where it makes a site's atoms differ, the largest is given. Vzz runs from −2.51 to −1.26 at Mn, from −4.23 to +6.66 at Tm and from −5.61 to −4.73 at Ge2. An NQR line leaves out the hyperfine field of that order, which would split it.", "The remaining notes are on the crystal's structure and ground state.", "The crystal lies 13 meV per atom above another structure of this formula, a measured one (COD 1533959) in space group Pnma.", "In its magnetic order, a distortion strains the crystal by up to 1.4% and shifts atoms by up to 0.04 Å, which is averaged out in the structure that is given."]}, "run_times": {"this_property": ["Our DFT code, r²SCAN single point with electric field gradients, 2 runs (18 atoms, spin-polarised): 71 s (240 k-points) and 2.3 min (560 k-points) on 16 vCPUs (AMD EPYC).", "Our DFT code, r²SCAN single point (18 atoms, 288 k-points, spin-polarised): 2.4 min on 16 vCPUs (AMD EPYC).", "Together these used 94 vCPU-minutes."]}}